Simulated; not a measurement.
{"material": "amorphous LaTaO₄ on GaSb", "family": "amorphous insulators on silicon, germanium and other cubic channels", "design": {"channel": "GaSb", "host": "La", "guest": "Ta", "share": 0.5, "nitrogen": 0}, "what": "one periodic stack of amorphous LaTaO₄ and GaSb(001), with two interfaces", "formula": "Ga48La24Ta24O108Sb40", "method": "A stack is periodic, with two abrupt interfaces on GaSb(001), and has no native oxide, interlayer, hydrogen or fixed charge. Both of the channel's faces end in Ga. The insulator has just enough extra anions to take the electrons of the faces' cut bonds. The insulator was melted and quenched between the faces by the learned potential PET-MAD, with every mass set to 25 u, under restraints that keep the channel whole, its back bonds free of anions, the anions apart and the film unpolarised. Then r²SCAN relaxed it for up to about eight steps at one k-point, with the channel's inner planes held, and lined up the two sides by the potentials at their atoms. The insulator's edges are medians over 6 cells of the glass alone, which PET-MAD quenched and r²SCAN relaxed. They are from PBE0 with 1/ε∞ of exact exchange, in one snapshot of PET-MAD's zero-point and 300 K vibrations. The channel's edges are HSE06's at r²SCAN's lattice, with the valence edge raised as spin–orbit coupling raises r²SCAN's. The code is our DFT code, but for the channel's lattice and spin–orbit shift and the glass's ε∞, which are VASP's.", "check_against_measurements": {"summary": "This method failed its check, against internal photoemission from one group on 12 channels and photoemission from seven groups on silicon. Between channels, a change in the insulator's conduction edge over the channel's valence edge was 0.68 eV off (root mean square), where 0.5 was allowed and predicting no change gives 0.70. A change of insulator was 0.69 eV off for electrons, against 0.64, and 0.87 for holes, against 0.92. Without silica, both were about twice as far off as predicting no change. Against internal photoemission, the conduction edges of insulators other than silica lay 0.5 eV too low on silicon, on average, and 0.5 eV too high on germanium. Barriers for holes were 0.7 eV too high on average, and Al₂O₃'s and HfO₂'s on silicon 0.9 to 2.3 eV too high. Nine of the alloy channels weren't compared, SiGe among them. The channel's gap, which the barrier for electrons subtracts, is unchecked, as are the density, the permittivity and the bonds.", "properties": {}}, "caveats": ["The potential feels no long-range field, and it sets where the ions near the interface end up, and so the interface's dipole. Melting eight pairs again in r²SCAN moved their mean barriers by up to 0.7 eV, and the standard errors leave that out.", "A stack has a gap if r²SCAN gives it over 0.3 eV at its one k-point. The others are averaged in, and the mean is unsound if they are the majority.", "By our own rule, a cell is partly crystallised if its cations' strongest Bragg peak is over half a perfect crystal's. Glassy ones have 0.15 to 0.4 of it, and some lie between.", "The hybrid's gaps of these glasses can miss those of real films by about 2 eV either way. Silica's is 9.9 eV against a measured 8.9 (Afanas'ev and Stesmans, 2000)."], "this_stack": {"electron_barrier_ev": 2.219, "hole_barrier_ev": 3.062, "r2scan_gap_at_one_k_point_ev": 1.027}, "mean_of_all_stacks": {"electron_barrier_ev": 2.009, "hole_barrier_ev": 3.271, "percent_with_a_gap": 100.0}, "partly_crystallised": false, "strongest_bragg_peak_of_the_cations": 0.176, "mean_atom_of_the_channel_faces": {"bonds_to_insulator_anions": 2.062, "bonds_to_insulator_cations": 0.0, "bonds_along_the_face": 0.0, "share_with_under_four_bonds": 0.0}, "largest_force_left_ev_angstrom": 0.259, "quench_ps": 13.8, "structure_from_learned_potential": {"lattice_angstrom": [[12.272, 0.0, 0.0], [0.0, 12.272, 0.0], [0.0, 0.0, 33.922]], "sites_fractional": [["Ga", 0.0512, 0.0505, 0.4602], ["Ga", 0.2343, 0.2512, 0.4451], ["Ga", 0.9986, 0.476, 0.4416], ["Ga", 0.2939, 0.7759, 0.4524], ["Ga", 0.4946, 0.9549, 0.4589], ["Ga", 0.7952, 0.2833, 0.4541], ["Ga", 0.5225, 0.5416, 0.4534], ["Ga", 0.7194, 0.727, 0.4727], ["Sb", 0.1326, 0.3763, 0.3947], ["Sb", 0.387, 0.1202, 0.4138], ["Sb", 0.1344, 0.8855, 0.4146], ["Sb", 0.3864, 0.6353, 0.4031], ["Sb", 0.6317, 0.3821, 0.4135], ["Sb", 0.8846, 0.1233, 0.4114], ["Sb", 0.6375, 0.864, 0.4117], ["Sb", 0.8706, 0.6345, 0.4167], ["Ga", 0.9955, 0.2427, 0.3601], ["Ga", 0.2565, 0.0054, 0.3646], ["Ga", 0.0013, 0.7557, 0.3671], ["Ga", 0.2597, 0.5099, 0.3582], ["Ga", 0.5029, 0.2505, 0.3656], ["Ga", 0.7542, 0.0018, 0.3648], ["Ga", 0.5114, 0.7588, 0.3601], ["Ga", 0.7543, 0.5072, 0.3651], ["Sb", 0.125, 0.125, 0.3165], ["Sb", 0.375, 0.375, 0.3165], ["Sb", 0.125, 0.625, 0.3165], ["Sb", 0.375, 0.875, 0.3165], ["Sb", 0.625, 0.125, 0.3165], ["Sb", 0.875, 0.375, 0.3165], ["Sb", 0.625, 0.625, 0.3165], ["Sb", 0.875, 0.875, 0.3165], ["Ga", 0.0, 0.0, 0.2713], ["Ga", 0.25, 0.25, 0.2713], ["Ga", 0.0, 0.5, 0.2713], ["Ga", 0.25, 0.75, 0.2713], ["Ga", 0.5, 0.0, 0.2713], ["Ga", 0.75, 0.25, 0.2713], ["Ga", 0.5, 0.5, 0.2713], ["Ga", 0.75, 0.75, 0.2713], ["Sb", 0.125, 0.375, 0.2261], ["Sb", 0.375, 0.125, 0.2261], ["Sb", 0.125, 0.875, 0.2261], ["Sb", 0.375, 0.625, 0.2261], ["Sb", 0.625, 0.375, 0.2261], ["Sb", 0.875, 0.125, 0.2261], ["Sb", 0.625, 0.875, 0.2261], ["Sb", 0.875, 0.625, 0.2261], ["Ga", 0.0, 0.25, 0.1809], ["Ga", 0.25, 0.0, 0.1809], ["Ga", 0.0, 0.75, 0.1809], ["Ga", 0.25, 0.5, 0.1809], ["Ga", 0.5, 0.25, 0.1809], ["Ga", 0.75, 0.0, 0.1809], ["Ga", 0.5, 0.75, 0.1809], ["Ga", 0.75, 0.5, 0.1809], ["Sb", 0.125, 0.125, 0.1357], ["Sb", 0.375, 0.375, 0.1357], ["Sb", 0.125, 0.625, 0.1357], ["Sb", 0.375, 0.875, 0.1357], ["Sb", 0.625, 0.125, 0.1357], ["Sb", 0.875, 0.375, 0.1357], ["Sb", 0.625, 0.625, 0.1357], ["Sb", 0.875, 0.875, 0.1357], ["Ga", 0.0028, 0.0, 0.0896], ["Ga", 0.247, 0.2535, 0.0907], ["Ga", 0.0003, 0.5017, 0.089], ["Ga", 0.2522, 0.7459, 0.087], ["Ga", 0.5021, 0.9956, 0.089], ["Ga", 0.7459, 0.2516, 0.0887], ["Ga", 0.5026, 0.4956, 0.09], ["Ga", 0.7503, 0.7494, 0.0899], ["Sb", 0.1292, 0.3788, 0.0431], ["Sb", 0.3796, 0.1341, 0.0467], ["Sb", 0.1299, 0.8829, 0.0414], ["Sb", 0.3827, 0.6111, 0.0414], ["Sb", 0.6164, 0.369, 0.0403], ["Sb", 0.8813, 0.1331, 0.0453], ["Sb", 0.6298, 0.8723, 0.0418], ["Sb", 0.8756, 0.6285, 0.0435], ["Ga", 0.0183, 0.245, 0.9973], ["Ga", 0.2324, 0.0507, 0.0014], ["Ga", 0.9688, 0.792, 0.0005], ["Ga", 0.2854, 0.4551, 0.9953], ["Ga", 0.4649, 0.2601, 0.9908], ["Ga", 0.7827, 0.9896, 0.0011], ["Ga", 0.5436, 0.706, 0.9994], ["Ga", 0.7377, 0.5088, 0.9995], ["Ta", 0.8727, 0.7163, 0.5701], ["O", 0.1789, 0.09, 0.6656], ["O", 0.2965, 0.0848, 0.5596], ["Ta", 0.7491, 0.4643, 0.569], ["O", 0.6038, 0.6349, 0.4849], ["O", 0.4483, 0.4901, 0.6985], ["O", 0.0875, 0.459, 0.7515], ["Ta", 0.2624, 0.508, 0.4968], ["O", 0.5677, 0.8717, 0.7608], ["O", 0.5432, 0.0358, 0.8881], ["O", 0.6956, 0.2338, 0.5783], ["Ta", 0.9539, 0.4457, 0.6217], ["O", 0.3942, 0.0502, 0.7111], ["O", 0.2584, 0.8506, 0.6853], ["O", 0.3633, 0.0238, 0.8402], ["La", 0.8032, 0.7249, 0.9261], ["O", 0.724, 0.954, 0.8346], ["O", 0.2106, 0.7285, 0.9689], ["La", 0.2418, 0.4001, 0.8933], ["O", 0.3819, 0.8716, 0.4809], ["Ta", 0.1211, 0.6329, 0.9424], ["La", 0.9834, 0.25, 0.8534], ["O", 0.5955, 0.2719, 0.8661], ["Ta", 0.771, 0.2972, 0.764], ["Ta", 0.1894, 0.4041, 0.7855], ["O", 0.57, 0.4307, 0.9395], ["O", 0.4841, 0.4581, 0.7998], ["O", 0.8947, 0.8008, 0.8645], ["O", 0.1256, 0.2719, 0.799], ["O", 0.3954, 0.3196, 0.5695], ["O", 0.7848, 0.0081, 0.5505], ["O", 0.3533, 0.3411, 0.9689], ["O", 0.7191, 0.0671, 0.9583], ["La", 0.3942, 0.9151, 0.5561], ["O", 0.4996, 0.728, 0.6875], ["O", 0.1192, 0.1815, 0.4674], ["O", 0.7058, 0.2031, 0.7273], ["O", 0.5262, 0.7075, 0.8271], ["Ta", 0.5804, 0.9534, 0.6349], ["O", 0.0228, 0.5116, 0.958], ["O", 0.8582, 0.1342, 0.6428], ["La", 0.0336, 0.0905, 0.7642], ["Ta", 0.7891, 0.1577, 0.5446], ["O", 0.6551, 0.6114, 0.8905], ["O", 0.1896, 0.6134, 0.6869], ["O", 0.6573, 0.6219, 0.974], ["O", 0.541, 0.3293, 0.6444], ["Ta", 0.8705, 0.9413, 0.842], ["Ta", 0.6057, 0.7634, 0.7228], ["O", 0.4264, 0.4943, 0.4949], ["O", 0.9933, 0.7267, 0.9512], ["O", 0.5201, 0.1877, 0.9473], ["La", 0.1313, 0.3725, 0.6869], ["O", 0.6983, 0.8717, 0.6104], ["Ta", 0.0023, 0.116, 0.6584], ["O", 0.7917, 0.4185, 0.6238], ["O", 0.0325, 0.6776, 0.7762], ["O", 0.2342, 0.8129, 0.8077], ["Ta", 0.5391, 0.5697, 0.9224], ["O", 0.0465, 0.4129, 0.8811], ["O", 0.8, 0.4306, 0.9581], ["Ta", 0.4359, 0.5292, 0.7525], ["Ta", 0.2574, 0.9978, 0.6978], ["O", 0.4264, 0.1917, 0.5061], ["O", 0.4871, 0.9375, 0.9641], ["O", 0.8854, 0.2268, 0.7907], ["Ta", 0.6623, 0.9022, 0.5484], ["O", 0.3738, 0.8249, 0.872], ["Ta", 0.3129, 0.2322, 0.5387], ["La", 0.0941, 0.0725, 0.921], ["La", 0.4945, 0.6164, 0.5539], ["O", 0.0092, 0.309, 0.6337], ["O", 0.1049, 0.1229, 0.9872], ["O", 0.1752, 0.9754, 0.7428], ["O", 0.9718, 0.9918, 0.6877], ["O", 0.2412, 0.5185, 0.548], ["O", 0.596, 0.4543, 0.5733], ["O", 0.0459, 0.0214, 0.5144], ["O", 0.4235, 0.5404, 0.888], ["O", 0.8233, 0.4054, 0.7333], ["O", 0.6438, 0.8958, 0.687], ["La", 0.1638, 0.7177, 0.5536], ["O", 0.9304, 0.059, 0.8716], ["La", 0.5668, 0.0578, 0.7329], ["O", 0.8425, 0.3316, 0.8872], ["O", 0.1102, 0.4957, 0.4806], ["O", 0.9213, 0.4473, 0.5655], ["O", 0.7536, 0.7225, 0.7133], ["O", 0.764, 0.7939, 0.5227], ["O", 0.5689, 0.6179, 0.7522], ["La", 0.3464, 0.7201, 0.645], ["O", 0.9264, 0.9521, 0.7918], ["O", 0.1492, 0.7334, 0.621], ["O", 0.1524, 0.2133, 0.5512], ["La", 0.3312, 0.8443, 0.9377], ["O", 0.294, 0.3568, 0.6544], ["O", 0.6644, 0.8596, 0.9149], ["O", 0.5676, 0.0072, 0.5806], ["O", 0.8311, 0.5905, 0.8026], ["O", 0.8878, 0.5675, 0.8967], ["O", 0.2316, 0.5148, 0.9489], ["O", 0.5557, 0.7924, 0.5559], ["O", 0.7433, 0.6162, 0.5652], ["O", 0.2604, 0.6654, 0.4895], ["O", 0.7295, 0.1963, 0.4954], ["La", 0.6868, 0.2838, 0.9274], ["O", 0.3486, 0.7344, 0.5737], ["O", 0.4725, 0.6937, 0.9499], ["Ta", 0.0712, 0.6402, 0.6536], ["La", 0.1677, 0.7569, 0.7446], ["Ta", 0.6026, 0.9851, 0.9349], ["La", 0.3439, 0.6637, 0.8405], ["Ta", 0.9298, 0.4309, 0.9231], ["O", 0.9261, 0.2082, 0.5467], ["O", 0.5239, 0.1847, 0.7883], ["Ta", 0.1303, 0.0504, 0.559], ["O", 0.8584, 0.8761, 0.9776], ["O", 0.9755, 0.5047, 0.6764], ["O", 0.1879, 0.2115, 0.8937], ["O", 0.9083, 0.8383, 0.598], ["O", 0.1486, 0.6477, 0.8889], ["Ta", 0.2362, 0.9393, 0.8404], ["O", 0.3819, 0.2978, 0.8483], ["La", 0.0381, 0.3412, 0.5223], ["O", 0.0981, 0.5105, 0.6176], ["O", 0.193, 0.9081, 0.5596], ["O", 0.179, 0.9192, 0.8911], ["O", 0.3354, 0.6334, 0.7642], ["La", 0.5641, 0.31, 0.5284], ["O", 0.4409, 0.8969, 0.6308], ["O", 0.0487, 0.0626, 0.6045], ["O", 0.9801, 0.6922, 0.5349], ["O", 0.5947, 0.0892, 0.6604], ["La", 0.8976, 0.5925, 0.7375], ["O", 0.7402, 0.4004, 0.5203], ["O", 0.6701, 0.3647, 0.7978], ["La", 0.9883, 0.6316, 0.8411], ["O", 0.2133, 0.4938, 0.8289], ["La", 0.3855, 0.1492, 0.8971], ["O", 0.5849, 0.9596, 0.5047], ["La", 0.6554, 0.5713, 0.8209], ["Ta", 0.5179, 0.3024, 0.8214], ["Ta", 0.4265, 0.4232, 0.6484], ["O", 0.1321, 0.0353, 0.8221], ["La", 0.7094, 0.2496, 0.6532], ["O", 0.9209, 0.628, 0.6147], ["La", 0.8481, 0.8551, 0.6639], ["O", 0.0291, 0.2071, 0.7038], ["O", 0.258, 0.3365, 0.4948], ["O", 0.9905, 0.7314, 0.6893], ["O", 0.3146, 0.4047, 0.7534], ["La", 0.5385, 0.8911, 0.8376], ["O", 0.2746, 0.0329, 0.9487], ["O", 0.9193, 0.3641, 0.4669], ["O", 0.4232, 0.5493, 0.6172], ["O", 0.9805, 0.2816, 0.9464]]}, "structure_after_r2scan": {"lattice_angstrom": [[12.272, 0.0, 0.0], [0.0, 12.272, 0.0], [0.0, 0.0, 33.922]], "sites_fractional": [["Ga", 0.0344, 0.054, 0.462], ["Ga", 0.2314, 0.2461, 0.4502], ["Ga", 0.9975, 0.4826, 0.4414], ["Ga", 0.281, 0.7726, 0.4497], ["Ga", 0.4835, 0.9462, 0.4601], ["Ga", 0.7797, 0.3039, 0.4592], ["Ga", 0.5126, 0.5444, 0.4472], ["Ga", 0.7069, 0.7208, 0.4714], ["Sb", 0.1358, 0.3759, 0.3978], ["Sb", 0.3844, 0.1194, 0.4166], ["Sb", 0.1238, 0.8894, 0.415], ["Sb", 0.3804, 0.6431, 0.3995], ["Sb", 0.6274, 0.3865, 0.4097], ["Sb", 0.8727, 0.1358, 0.4146], ["Sb", 0.6334, 0.8659, 0.4128], ["Sb", 0.8682, 0.6376, 0.4168], ["Ga", 0.9953, 0.2426, 0.3618], ["Ga", 0.2531, 0.0035, 0.3654], ["Ga", 0.0004, 0.7568, 0.3666], ["Ga", 0.2578, 0.5079, 0.3582], ["Ga", 0.4999, 0.2486, 0.3651], ["Ga", 0.7564, 0.0049, 0.3658], ["Ga", 0.5145, 0.7623, 0.3591], ["Ga", 0.7578, 0.5106, 0.364], ["Sb", 0.125, 0.125, 0.3165], ["Sb", 0.375, 0.375, 0.3165], ["Sb", 0.125, 0.625, 0.3165], ["Sb", 0.375, 0.875, 0.3165], ["Sb", 0.625, 0.125, 0.3165], ["Sb", 0.875, 0.375, 0.3165], ["Sb", 0.625, 0.625, 0.3165], ["Sb", 0.875, 0.875, 0.3165], ["Ga", 0.0, 0.0, 0.2713], ["Ga", 0.25, 0.25, 0.2713], ["Ga", 0.0, 0.5, 0.2713], ["Ga", 0.25, 0.75, 0.2713], ["Ga", 0.5, 0.0, 0.2713], ["Ga", 0.75, 0.25, 0.2713], ["Ga", 0.5, 0.5, 0.2713], ["Ga", 0.75, 0.75, 0.2713], ["Sb", 0.125, 0.375, 0.2261], ["Sb", 0.375, 0.125, 0.2261], ["Sb", 0.125, 0.875, 0.2261], ["Sb", 0.375, 0.625, 0.2261], ["Sb", 0.625, 0.375, 0.2261], ["Sb", 0.875, 0.125, 0.2261], ["Sb", 0.625, 0.875, 0.2261], ["Sb", 0.875, 0.625, 0.2261], ["Ga", 0.0, 0.25, 0.1809], ["Ga", 0.25, 0.0, 0.1809], ["Ga", 0.0, 0.75, 0.1809], ["Ga", 0.25, 0.5, 0.1809], ["Ga", 0.5, 0.25, 0.1809], ["Ga", 0.75, 0.0, 0.1809], ["Ga", 0.5, 0.75, 0.1809], ["Ga", 0.75, 0.5, 0.1809], ["Sb", 0.125, 0.125, 0.1357], ["Sb", 0.375, 0.375, 0.1357], ["Sb", 0.125, 0.625, 0.1357], ["Sb", 0.375, 0.875, 0.1357], ["Sb", 0.625, 0.125, 0.1357], ["Sb", 0.875, 0.375, 0.1357], ["Sb", 0.625, 0.625, 0.1357], ["Sb", 0.875, 0.875, 0.1357], ["Ga", 0.0014, 0.0014, 0.0888], ["Ga", 0.2452, 0.2544, 0.0904], ["Ga", 0.999, 0.5027, 0.0885], ["Ga", 0.2495, 0.7471, 0.0864], ["Ga", 0.502, 0.9946, 0.0889], ["Ga", 0.7435, 0.2528, 0.0882], ["Ga", 0.4994, 0.4964, 0.0892], ["Ga", 0.7505, 0.7484, 0.0902], ["Sb", 0.1233, 0.3761, 0.0426], ["Sb", 0.3713, 0.127, 0.0467], ["Sb", 0.1238, 0.8802, 0.0401], ["Sb", 0.3777, 0.6128, 0.0409], ["Sb", 0.6077, 0.3637, 0.0397], ["Sb", 0.876, 0.1321, 0.0446], ["Sb", 0.6288, 0.8699, 0.043], ["Sb", 0.8693, 0.6248, 0.0427], ["Ga", 0.0093, 0.2442, 0.9959], ["Ga", 0.2227, 0.0481, 0.0001], ["Ga", 0.9589, 0.7906, 0.0003], ["Ga", 0.2785, 0.4563, 0.9959], ["Ga", 0.4513, 0.2502, 0.9902], ["Ga", 0.772, 0.9904, 0.0004], ["Ga", 0.5362, 0.7119, 0.9989], ["Ga", 0.7243, 0.507, 0.9992], ["Ta", 0.8526, 0.6849, 0.5653], ["O", 0.1524, 0.0667, 0.6617], ["O", 0.2779, 0.0788, 0.5696], ["Ta", 0.7259, 0.4202, 0.5631], ["O", 0.5927, 0.6272, 0.4821], ["O", 0.4178, 0.493, 0.6913], ["O", 0.1057, 0.4242, 0.753], ["Ta", 0.2541, 0.4996, 0.4961], ["O", 0.5433, 0.8699, 0.7601], ["O", 0.4868, 0.9974, 0.8959], ["O", 0.7033, 0.2403, 0.5742], ["Ta", 0.9238, 0.4188, 0.6211], ["O", 0.3705, 0.0269, 0.7056], ["O", 0.2281, 0.8252, 0.6821], ["O", 0.3371, 0.0104, 0.8356], ["La", 0.7859, 0.7316, 0.9261], ["O", 0.6949, 0.9558, 0.8416], ["O", 0.199, 0.7325, 0.9645], ["La", 0.2087, 0.4007, 0.8939], ["O", 0.3647, 0.8675, 0.48], ["Ta", 0.1078, 0.6318, 0.9407], ["La", 0.9554, 0.2457, 0.85], ["O", 0.5322, 0.2603, 0.8647], ["Ta", 0.7467, 0.2898, 0.763], ["Ta", 0.2017, 0.3686, 0.7895], ["O", 0.5572, 0.4327, 0.9387], ["O", 0.4722, 0.4621, 0.7977], ["O", 0.8741, 0.8032, 0.8639], ["O", 0.1133, 0.2473, 0.8017], ["O", 0.3566, 0.318, 0.5883], ["O", 0.7617, 0.001, 0.5479], ["O", 0.3453, 0.3405, 0.9707], ["O", 0.6961, 0.0733, 0.9623], ["La", 0.3803, 0.9093, 0.5557], ["O", 0.4722, 0.7303, 0.6864], ["O", 0.1074, 0.1839, 0.4688], ["O", 0.6845, 0.1987, 0.7247], ["O", 0.5035, 0.7066, 0.8251], ["Ta", 0.5501, 0.9515, 0.6347], ["O", 0.0103, 0.5062, 0.955], ["O", 0.8279, 0.0889, 0.6504], ["La", 0.0209, 0.075, 0.7643], ["Ta", 0.7577, 0.1471, 0.5345], ["O", 0.6357, 0.6185, 0.8895], ["O", 0.1524, 0.5892, 0.6857], ["O", 0.6463, 0.622, 0.9739], ["O", 0.5286, 0.3245, 0.6495], ["Ta", 0.8435, 0.9448, 0.8433], ["Ta", 0.5785, 0.7611, 0.7219], ["O", 0.4163, 0.4819, 0.4872], ["O", 0.9789, 0.7218, 0.9513], ["O", 0.5025, 0.1706, 0.9463], ["La", 0.1095, 0.3665, 0.6879], ["O", 0.6747, 0.8755, 0.6116], ["Ta", 0.9809, 0.1002, 0.6606], ["O", 0.7583, 0.4103, 0.6206], ["O", 0.0039, 0.6584, 0.7706], ["O", 0.1969, 0.7888, 0.8078], ["Ta", 0.5231, 0.5726, 0.9218], ["O", 0.0202, 0.4061, 0.8777], ["O", 0.7849, 0.4245, 0.9582], ["Ta", 0.4161, 0.5189, 0.7455], ["Ta", 0.2338, 0.9741, 0.6933], ["O", 0.413, 0.1829, 0.5208], ["O", 0.4706, 0.931, 0.9762], ["O", 0.8634, 0.2212, 0.7888], ["Ta", 0.6475, 0.8861, 0.551], ["O", 0.3423, 0.8129, 0.8673], ["Ta", 0.296, 0.2275, 0.5515], ["La", 0.0816, 0.0717, 0.9199], ["La", 0.4738, 0.6032, 0.5517], ["O", 0.9529, 0.2768, 0.6379], ["O", 0.0945, 0.1203, 0.9864], ["O", 0.162, 0.9589, 0.7408], ["O", 0.963, 0.9751, 0.6914], ["O", 0.253, 0.5236, 0.5474], ["O", 0.5709, 0.4234, 0.5575], ["O", 0.0465, 0.0156, 0.5151], ["O", 0.409, 0.5409, 0.8874], ["O", 0.7956, 0.4061, 0.7358], ["O", 0.6137, 0.899, 0.6863], ["La", 0.1498, 0.7153, 0.5485], ["O", 0.9085, 0.06, 0.8727], ["La", 0.5388, 0.0561, 0.7295], ["O", 0.817, 0.3269, 0.8872], ["O", 0.1006, 0.4875, 0.4848], ["O", 0.896, 0.4019, 0.5642], ["O", 0.7286, 0.7302, 0.7107], ["O", 0.7464, 0.7748, 0.5233], ["O", 0.5517, 0.6151, 0.7487], ["La", 0.3259, 0.7, 0.642], ["O", 0.8885, 0.9585, 0.792], ["O", 0.1295, 0.6944, 0.6149], ["O", 0.1349, 0.2064, 0.5556], ["La", 0.3227, 0.848, 0.9348], ["O", 0.2781, 0.3415, 0.6628], ["O", 0.6492, 0.8675, 0.9279], ["O", 0.5451, 0.9973, 0.5792], ["O", 0.8057, 0.5929, 0.8013], ["O", 0.869, 0.5657, 0.8963], ["O", 0.2191, 0.5153, 0.9504], ["O", 0.5438, 0.7743, 0.5601], ["O", 0.7334, 0.5739, 0.5599], ["O", 0.251, 0.6548, 0.4849], ["O", 0.6751, 0.1733, 0.4892], ["La", 0.6626, 0.284, 0.9243], ["O", 0.3325, 0.7278, 0.5715], ["O", 0.4605, 0.696, 0.9501], ["Ta", 0.0394, 0.6181, 0.6499], ["La", 0.1467, 0.7338, 0.7411], ["Ta", 0.5706, 0.9903, 0.9429], ["La", 0.3237, 0.6475, 0.8357], ["Ta", 0.9103, 0.4298, 0.9219], ["O", 0.8945, 0.1861, 0.5215], ["O", 0.4935, 0.1834, 0.7824], ["Ta", 0.1143, 0.0413, 0.5631], ["O", 0.8532, 0.8796, 0.9775], ["O", 0.938, 0.4924, 0.6747], ["O", 0.1812, 0.2105, 0.8941], ["O", 0.869, 0.8035, 0.597], ["O", 0.1303, 0.6322, 0.887], ["Ta", 0.2143, 0.9173, 0.8399], ["O", 0.3349, 0.3002, 0.8323], ["La", 0.0242, 0.3233, 0.5182], ["O", 0.0742, 0.4635, 0.6212], ["O", 0.1765, 0.8994, 0.5639], ["O", 0.1628, 0.9142, 0.8921], ["O", 0.3139, 0.6208, 0.7589], ["La", 0.536, 0.3121, 0.504], ["O", 0.4121, 0.8903, 0.6291], ["O", 0.0142, 0.053, 0.6038], ["O", 0.966, 0.6779, 0.5312], ["O", 0.5636, 0.0905, 0.6572], ["La", 0.8587, 0.5938, 0.7332], ["O", 0.7309, 0.3696, 0.5091], ["O", 0.6476, 0.347, 0.8], ["La", 0.9627, 0.6313, 0.8374], ["O", 0.1985, 0.4783, 0.8278], ["La", 0.3673, 0.1479, 0.8892], ["O", 0.5654, 0.9369, 0.507], ["La", 0.6305, 0.5699, 0.8192], ["Ta", 0.4838, 0.3024, 0.8147], ["Ta", 0.403, 0.3996, 0.6411], ["O", 0.105, 0.0105, 0.8228], ["La", 0.6966, 0.2327, 0.6503], ["O", 0.9113, 0.5927, 0.6072], ["La", 0.8208, 0.8636, 0.6622], ["O", 0.0149, 0.1902, 0.7051], ["O", 0.254, 0.3271, 0.5024], ["O", 0.9612, 0.7189, 0.6813], ["O", 0.3258, 0.3837, 0.7541], ["La", 0.5092, 0.888, 0.8355], ["O", 0.2644, 0.0323, 0.9475], ["O", 0.9133, 0.3732, 0.4637], ["O", 0.4127, 0.5363, 0.6138], ["O", 0.971, 0.2814, 0.9451]]}, "definitions": "The barrier for holes is the channel's valence edge less the insulator's, and that for electrons is the insulator's conduction edge less the channel's. By our own rule, the glass's valence edge passes over one filled level for every 20 anions, which in oxides usually puts it 0.2 to 0.7 eV under the highest, and with nitrogen can put it further. Its conduction edge passes over up to as many empty levels that are spread over fewer than ten atoms.", "run_times": ["r²SCAN and HSE06 on the channel's crystal in our DFT code (8 atoms): 64 s on 16 vCPUs (AMD EPYC).", "melt, quench and vibrations of the glass with PET-MAD, 6 runs (96 atoms): 707 to 2,110 s each on 4 vCPUs (AMD EPYC, Intel Xeon).", "r²SCAN relaxation of the glass in our DFT code, 6 runs (96 atoms): 249 to 568 s each on 16 vCPUs (AMD EPYC).", "levels of the glass in our DFT code, once with HSE06 and twice with dielectric-dependent PBE0, 6 runs (96 atoms): 239 to 573 s each on 16 vCPUs (AMD EPYC, Intel Xeon).", "melt and quench of the insulator on the channel with PET-MAD, 10 runs (244 atoms): 718 to 1,543 s each on 16 vCPUs (AMD EPYC, Intel Xeon).", "r²SCAN relaxation of the stack in our DFT code, 10 runs (244 atoms): 389 to 604 s each on 16 vCPUs (AMD EPYC, Intel Xeon)."]}